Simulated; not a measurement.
{"material": "ZnO with Be on 25% of the cation sites, stress-free", "wanted": "its permittivity, stiffness and piezoelectric constants", "series": ["ZnO with 12 X on cation sites, in a cell of 48 formula units, stress-free: the element X changes", "ZnO with n Be on cation sites, in a cell of 48 formula units, stress-free: the number n changes"], "method": "Plane-wave PAW DFT in our DFT code, at 0 K, in a neutral periodic cell of 48 formula units, Zn36Be12O48, with a smooth cutoff centred at 570 eV (510 in HSE06). Structures were searched with the learned potential PET-MAD, and relaxed on the forces of r²SCAN+rVV10. The cations are in one fixed quasi-random arrangement. The cell's a and c are relaxed, and it keeps its hexagonal shape. Values in r²SCAN, PBEsol, LDA and HSE06 are each relaxed again in that functional, on its own lattice. Gaps are between the last filled and the first empty level on four k-points that include Γ, after a search for lower electronic states. Optical permittivities and Born charges are by perturbation theory, on k-points that our DFT code refines. The ions' harmonic response, the stiffness and the Berry phases are by finite differences on a shifted 2×2×2 k-mesh, and in HSE06 on those four points.", "definitions": "Permittivities are relative and at fixed strain, stiffnesses are at fixed field, and piezoelectric constants are the proper ones. All are those of one domain, with no part from moving walls, hopping defects or a change of phase. Axis 3 is c, from a cation to the anion that it bonds along c, and the tensors are averaged about it. d33f = e33/C33 and e31f = e31 − e33·C13/C33 are a clamped film's, kt² = e33²/(e33² + ε₀·ε33·C33), and the sound speed is the longitudinal one at open circuit. The effective polar frequency is that at which one vibration with all the Born charges' strength would give the ions' part of the permittivity. The shifts are means along axis 3, for a field or a strain along it, and linearity is tested only there. Coordinations are Hoppe's effective ones.", "known_errors": ["Mean errors of r²SCAN+rVV10 against measurements at room temperature, with marks that were set beforehand: undoped wurtzites' stiffness, 5% on 15 values (mark 10%); undoped wurtzites' piezoelectric constants, 17% on 6 values (mark 20%); undoped wurtzites' static permittivity, 8% on 5 values (mark 15%); d33 in wurtzite alloys other than AlScN, 57% on 4 values (mark 30%), which misses; their gain in d33, 37% on 6 changes with doping (mark 50%); wurtzites' optical permittivity, 12% on 11 values (mark 10%) and 37% on 5 changes with doping (mark 50%), which misses.", "For ZnO and its alloys alone, the sizes were off by these amounts: static permittivity +12 to +18% (2 values); constants e +9 to +43% (3 values); constants d +71 to +122% (2 values); stiffness −19 to +14% (5 values); optical permittivity +13 to +20% (7 values).", "Most alloys' measured values are films' or resonators', and laboratories differ by up to about half, so that error may not all be the method's. Strained films, GaN's piezoelectric constants and hosts other than AlN, GaN and ZnO weren't checked against measurements.", "Against denser k-meshes, in three alloys, the semilocal permittivities, stiffnesses and e33 moved by 0.2% at most, and the shears' e by under 2%.", "In 8 polar cells VASP, along our DFT code's patterns of shifts, differed on average by 12.6% in the ions' part of ε33, 1.2% in e33 and 0.3% in C33.", "In 12 nitride alloys, the standard deviation between two or three quasi-random arrangements was 0 to 8% in e33, 1 to 12% in d33f and 0 to 5% in ε33."], "doubts": ["Some of these results are doubtful; see the notes after them."], "phases": {"wurtzite": {"static_permittivity_33": {"r²SCAN+rVV10": 9.7, "r²SCAN": 10.0, "PBEsol": 10.41, "LDA": 9.68, "HSE06": 10.55}, "static_permittivity_11": {"r²SCAN+rVV10": 8.55, "r²SCAN": 8.67, "PBEsol": 9.24, "LDA": 8.7, "HSE06": 8.43}, "optical_permittivity_33": {"r²SCAN+rVV10": 3.95, "r²SCAN": 3.93, "PBEsol": 4.41, "LDA": 4.3, "HSE06": 3.61}, "optical_permittivity_11": {"r²SCAN+rVV10": 3.87, "r²SCAN": 3.85, "PBEsol": 4.31, "LDA": 4.21, "HSE06": 3.54}, "e33_C_per_m2": {"r²SCAN+rVV10": 1.13, "r²SCAN": 1.0, "PBEsol": 1.06, "LDA": 1.16, "HSE06": 0.64}, "e31_C_per_m2": {"r²SCAN+rVV10": -0.6, "r²SCAN": -0.56, "PBEsol": -0.58, "LDA": -0.62, "HSE06": -0.52}, "e15_C_per_m2": {"r²SCAN+rVV10": -0.44, "r²SCAN": -0.41, "PBEsol": -0.42, "LDA": -0.46, "HSE06": -0.36}, "d33_pm_per_V": {"r²SCAN+rVV10": 8.3, "r²SCAN": 7.5, "PBEsol": 7.9, "LDA": 8.0, "HSE06": 5.5}, "d31_pm_per_V": {"r²SCAN+rVV10": -4.1, "r²SCAN": -3.8, "PBEsol": -4.0, "LDA": -4.0, "HSE06": -3.0}, "d15_pm_per_V": {"r²SCAN+rVV10": -8.7, "r²SCAN": -7.8, "PBEsol": -8.5, "LDA": -8.8, "HSE06": -6.4}, "d33f_pm_per_V": {"r²SCAN+rVV10": 4.48, "r²SCAN": 4.06, "PBEsol": 4.34, "LDA": 4.31, "HSE06": 2.73}, "e31f_C_per_m2": {"r²SCAN+rVV10": -1.12, "r²SCAN": -1.02, "PBEsol": -1.05, "LDA": -1.14, "HSE06": -0.81}, "thickness_coupling_kt2_percent": {"r²SCAN+rVV10": 5.6, "r²SCAN": 4.4, "PBEsol": 4.8, "LDA": 5.5, "HSE06": 1.8}, "C33_GPa": {"r²SCAN+rVV10": 252, "r²SCAN": 248, "PBEsol": 245, "LDA": 268, "HSE06": 234}, "C11_GPa": {"r²SCAN+rVV10": 245, "r²SCAN": 243, "PBEsol": 234, "LDA": 254, "HSE06": 244}, "C12_GPa": {"r²SCAN+rVV10": 134, "r²SCAN": 129, "PBEsol": 125, "LDA": 139, "HSE06": 124}, "C13_GPa": {"r²SCAN+rVV10": 116, "r²SCAN": 112, "PBEsol": 109, "LDA": 122, "HSE06": 106}, "C44_GPa": {"r²SCAN+rVV10": 51, "r²SCAN": 52, "PBEsol": 49, "LDA": 52, "HSE06": 56}, "sound_speed_along_c_km_per_s": {"r²SCAN+rVV10": 7.01, "r²SCAN": 6.93, "PBEsol": 6.89, "LDA": 7.12, "HSE06": 6.67}, "gap_eV": {"r²SCAN+rVV10": 2.09, "r²SCAN": 2.12, "PBEsol": 1.56, "LDA": 1.69, "HSE06": 3.38}, "lattice_constants_A": {"r²SCAN+rVV10": [3.089, 4.976], "r²SCAN": [3.097, 4.99], "PBEsol": [3.092, 4.991], "LDA": [3.054, 4.937], "HSE06": [3.106, 4.995]}, "what_explains_them_in_r²SCAN+rVV10": {"c_over_a": 1.611, "mean_u": 0.3802, "least_and_most_buckling_of_a_column_A": [0.51, 0.82], "volume_per_cation_site_A3": 20.55, "density_g_per_cm3": 5.436, "by_element": {"Zn": {"coordination": 4.0, "bond_A": 1.958, "bader_charge_e": 1.29, "born_charge_11_33_e": [2.03, 2.11], "shift_against_O_pm_per_MV_per_cm": 0.33, "shift_against_O_pm_per_percent_of_strain": 1.41}, "Be": {"coordination": 3.9, "bond_A": 1.686, "bader_charge_e": 1.76, "born_charge_11_33_e": [1.94, 1.95], "shift_against_O_pm_per_MV_per_cm": 0.27, "shift_against_O_pm_per_percent_of_strain": 0.07}, "O": {"coordination": 3.4, "bond_A": 1.843, "bader_charge_e": -1.4, "born_charge_11_33_e": [-2.01, -2.07]}}, "largest_shear_stress_that_the_held_shape_leaves_GPa": 0.9, "effective_polar_frequency_11_33_per_cm": [456, 421], "ions'_part_of_the_permittivity_33": {"linear": 5.74, "between fields of ±1 MV/cm": 5.75}, "with_the_ions_clamped": {"e33_C_per_m2": -0.65, "C33_GPa": 351}, "ions'_part_of_e33_C_per_m2": {"linear": 1.78, "between strains of ±0.5%": 1.77}}, "second_code": {"method": "VASP 6.6.1, in r²SCAN+rVV10 at 600 eV on a shifted 2×2×2 k-mesh, from its own forces, stresses and Berry phases at our DFT code's structure, with the ions free only along our DFT code's patterns of shifts", "ions'_part_of_the_permittivity_33": {"our DFT code": 5.74, "VASP": 5.77}, "e33_C_per_m2": {"our DFT code": 1.13, "VASP": 1.16}, "C33_GPa": {"our DFT code": 252, "VASP": 253}}}}, "changes": {"from": "ZnO, stress-free", "the wurtzite phase's static permittivity along c": {"r²SCAN+rVV10": 0.18, "r²SCAN": 0.35, "PBEsol": -0.45, "LDA": -0.43, "HSE06": 1.51, "methods_agree_on_the_sign": "no"}, "the wurtzite phase's e33, in C/m²": {"r²SCAN+rVV10": -0.2, "r²SCAN": -0.26, "PBEsol": -0.19, "LDA": -0.16, "HSE06": -0.52, "methods_agree_on_the_sign": "yes"}, "the wurtzite phase's d33 with its plane clamped, in pm/V": {"r²SCAN+rVV10": -1.47, "r²SCAN": -1.65, "PBEsol": -1.41, "LDA": -1.2, "HSE06": -2.57, "methods_agree_on_the_sign": "yes"}, "the wurtzite phase's thickness coupling kt², in %": {"r²SCAN+rVV10": -3.0, "r²SCAN": -3.4, "PBEsol": -2.1, "LDA": -2.0, "HSE06": -5.3, "methods_agree_on_the_sign": "yes"}, "the wurtzite phase's C33, in GPa": {"r²SCAN+rVV10": 29, "r²SCAN": 27, "PBEsol": 28, "LDA": 29, "HSE06": 15, "methods_agree_on_the_sign": "yes"}}, "r²SCAN+rVV10_structure_of_the_wurtzite_phase": {"cell_A": [[9.266, 0.0, 0.0], [0.0, 10.699, 0.0], [0.0, 0.0, 9.951]], "fractional_positions": {"Zn": "0.0080 0.9866 0.9982; 0.1818 0.2439 0.9927; 0.9951 0.1728 0.2467; 0.1700 0.4254 0.2572; 0.0093 0.9964 0.5011; 0.1794 0.2483 0.5075; 0.0049 0.1627 0.7505; 0.1815 0.4199 0.7411; 0.0019 0.5063 0.0073; 0.0056 0.6741 0.2376; 0.1819 0.9114 0.2481; 0.0033 0.5056 0.4928; 0.1850 0.7485 0.4992; 0.0112 0.6705 0.7611; 0.1897 0.9131 0.7542; 0.3390 0.1637 0.2444; 0.4985 0.4226 0.2478; 0.4861 0.2527 0.5105; 0.3401 0.5038 0.9903; 0.4903 0.7543 0.0079; 0.4969 0.9083 0.2472; 0.4887 0.7467 0.4957; 0.4902 0.9177 0.7559; 0.8264 0.2482 0.0037; 0.6568 0.1771 0.2345; 0.6546 0.0059 0.4974; 0.8294 0.2547 0.4939; 0.6511 0.1721 0.7598; 0.8274 0.4175 0.7488; 0.6540 0.4896 0.0099; 0.8245 0.7528 0.0040; 0.8228 0.9154 0.2457; 0.6562 0.4980 0.4957; 0.8291 0.7495 0.4993; 0.6506 0.6539 0.7491; 0.8251 0.9152 0.7582", "Be": "0.1863 0.7523 0.0009; 0.3466 0.0001 0.9980; 0.4935 0.2409 0.9882; 0.3358 0.0045 0.5027; 0.3378 0.1663 0.7534; 0.4899 0.4118 0.7502; 0.3417 0.6583 0.2480; 0.3374 0.5036 0.4985; 0.3359 0.6640 0.7496; 0.6532 0.0061 0.0053; 0.8309 0.4270 0.2547; 0.6645 0.6597 0.2558", "O": "0.0033 0.9949 0.1956; 0.1699 0.2560 0.1896; 0.0048 0.1702 0.4441; 0.1907 0.4258 0.4578; 0.0068 0.9862 0.6992; 0.1900 0.2387 0.7059; 0.9996 0.1615 0.9471; 0.1662 0.4175 0.9376; 0.9819 0.4945 0.2036; 0.1993 0.7391 0.1746; 0.0071 0.6787 0.4342; 0.1945 0.9249 0.4473; 0.0003 0.5008 0.6893; 0.1931 0.7371 0.6939; 0.0235 0.6907 0.9602; 0.1984 0.9070 0.9532; 0.3392 0.0009 0.1606; 0.4897 0.2616 0.1533; 0.3357 0.1443 0.4380; 0.4732 0.4228 0.4429; 0.3384 0.0244 0.6745; 0.4733 0.2610 0.7046; 0.3519 0.1496 0.9267; 0.4954 0.3926 0.9207; 0.3339 0.5196 0.1854; 0.5011 0.7259 0.2062; 0.3339 0.6423 0.4188; 0.4758 0.9235 0.4448; 0.3542 0.5127 0.6849; 0.4767 0.7434 0.6949; 0.3202 0.6755 0.9209; 0.5012 0.9323 0.9538; 0.6583 0.0042 0.1711; 0.8283 0.2789 0.1999; 0.6544 0.1759 0.4306; 0.8316 0.4241 0.4216; 0.6597 0.0028 0.6909; 0.8294 0.2442 0.6904; 0.6446 0.1584 0.9568; 0.8321 0.4205 0.9419; 0.6818 0.5091 0.2071; 0.8072 0.7382 0.2001; 0.6612 0.6675 0.4226; 0.8294 0.9226 0.4413; 0.6385 0.4787 0.6925; 0.8278 0.7407 0.6968; 0.6568 0.6612 0.9430; 0.8052 0.9311 0.9544"}}, "notes_on_the_results": {"doubts": ["The methods disagree widely on the wurtzite phase's d33 with its plane clamped, in pm/V: from 2.73 to 4.48."]}, "run_times": ["one phase's search with PET-MAD, and its r²SCAN+rVV10 relaxations in our DFT code, 2 runs (96 atoms): 110 to 216 s each on 8 vCPUs (AMD EPYC, Intel Xeon).", "r²SCAN+rVV10 relaxations and responses to fields and strains, for 1 phase, in our DFT code (96 atoms): 1,873 s on 16 vCPUs (AMD EPYC).", "the phases relaxed again in r²SCAN, in our DFT code, with steps from PET-MAD (96 atoms): 86 s on 8 vCPUs (Intel Xeon).", "r²SCAN relaxations and responses to fields and strains, for 1 phase, in our DFT code (96 atoms): 2,777 s on 16 vCPUs (Intel Xeon 6975P-C).", "the phases relaxed again in PBEsol, in our DFT code, with steps from PET-MAD (96 atoms): 66 s on 8 vCPUs (Intel Xeon).", "PBEsol relaxations and responses to fields and strains, for 1 phase, in our DFT code (96 atoms): 2,002 s on 16 vCPUs (Intel Xeon).", "the phases relaxed again in LDA, in our DFT code, with steps from PET-MAD (96 atoms): 85 s on 8 vCPUs (Intel Xeon).", "LDA relaxations and responses to fields and strains, for 1 phase, in our DFT code (96 atoms): 1,207 s on 16 vCPUs (AMD EPYC 9R45).", "HSE06 relaxations and responses to fields and strains, for 1 phase, in our DFT code (96 atoms): 6,750 s on 16 vCPUs (AMD EPYC)."]}